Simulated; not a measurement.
{"formula": "C12H22Co5O14", "space_group": "P-1", "property": "Bader charges", "method": {"name": "r²SCAN+rVV10, with Bader's analysis of the density", "program": "our DFT code", "known_error": "In our tests on over 100 crystals, our DFT code's and VASP's mean charges of an element differed by 0.01 e in the median, and by about 0.3 e at most, in perchlorates, where our DFT code's match a calculation with all the electrons."}, "notes": ["Sites are numbered by element in the order of the structure's list, and are given only where an element's atoms differ by 0.05 e or more.", "A Bader charge is not an oxidation state: in a salt it's usually smaller, and in an alloy it also counts how the atoms share the space.", "Our own script averages the atoms' charges, and gives any maximum of the density on a bond between two like atoms of a non-metal or metalloid to those atoms.", "The remaining notes are on the crystal's structure and ground state.", "Without a U, the gap in r²SCAN+rVV10 of a compound with moments on an open d shell can be several times too narrow.", "r²SCAN+rVV10 can choose the wrong magnetic order, or give one to a crystal that really has none."], "caution": "The crystal's structure or ground state is in some doubt; see the notes after the results.", "structure": {"cell": {"a": 6.285, "b": 6.94, "c": 11.312, "alpha": 80.33, "beta": 84.35, "gamma": 74}, "sites": [["Co", "1a", 0, 0, 0], ["Co", "2i", 0.2996, 0.5885, 0.087], ["Co", "2i", 0.3399, 0.2103, 0.9487], ["H", "2i", 0.0601, 0.5142, 0.718], ["H", "2i", 0.0584, 0.7291, 0.4483], ["H", "2i", 0.0462, 0.2259, 0.8146], ["H", "2i", 0.0926, 0.9392, 0.6052], ["H", "2i", 0.1565, 0.3103, 0.3551], ["H", "2i", 0.2845, 0.5388, 0.5056], ["H", "2i", 0.31, 0.7419, 0.6642], ["H", "2i", 0.2977, 0.5877, 0.8504], ["H", "2i", 0.2981, 0.9753, 0.409], ["H", "2i", 0.3729, 0.8638, 0.9017], ["H", "2i", 0.4746, 0.2187, 0.5417], ["C", "2i", 0.0102, 0.3223, 0.3062], ["C", "2i", 0.088, 0.2362, 0.1904], ["C", "2i", 0.1568, 0.7741, 0.617], ["C", "2i", 0.2111, 0.7028, 0.4948], ["C", "2i", 0.367, 0.8106, 0.4169], ["C", "2i", 0.4159, 0.7609, 0.2899], ["O", "2i", 0.0043, 0.8869, 0.8376], ["O", "2i", 0.027, 0.2587, 0.8956], ["O", "2i", 0.2425, 0.2954, 0.1248], ["O", "2i", 0.3108, 0.6501, 0.2567], ["O", "2i", 0.344, 0.8913, 0.9839], ["O", "2i", 0.3594, 0.5006, 0.9212], ["O", "2i", 0.4417, 0.164, 0.774]], "relaxed_in": "r²SCAN+rVV10", "starting_structure": "a measured one from the Crystallography Open Database"}, "values": {"mean_charges_e": {"Co": 1.4, "H": 0.17, "C": 0.57, "O": -1.26}, "charges_of_unlike_sites_e": {"H1": 0.05, "H2": 0.0, "H3": 0.59, "H4": 0.01, "H5": 0.04, "H6": 0.0, "H7": 0.0, "H8": 0.57, "H9": 0.02, "H10": 0.59, "H11": 0.02, "C1": -0.02, "C2": 1.68, "C3": 0.04, "C4": 0.04, "C5": 0.0, "C6": 1.7, "O1": -1.27, "O2": -1.23, "O3": -1.28, "O4": -1.28, "O5": -1.25, "O6": -1.23, "O7": -1.28}, "mean_basin_volumes_Å3": {"Co": 9.2, "H": 5.9, "C": 7.1, "O": 14.1}}, "ground_state": {"method": "r²SCAN+rVV10", "program": "our DFT code", "energy_above_hull_meV_per_atom": 88, "magnetic_order": "ferrimagnetic", "kind_of_order_is_decided_in_this_method": false}, "notes_on_the_results": {"notes": ["The remaining notes are on the crystal's structure and ground state.", "The magnetic order is undecided, since the lowest states are too close to rank with confidence."]}, "run_times": {"this_property": ["Our DFT code, r²SCAN+rVV10 single point with Bader charges (53 atoms, 100 k-points, spin-polarised): 3.9 min on 16 vCPUs (AMD EPYC)."]}}